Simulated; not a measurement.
{"formula": "Sc2Co3Si", "space_group": "R-3m", "property": "orbital make-up of the electronic states", "method": {"name": "r²SCAN, with Löwdin's projections of the states", "program": "our DFT code", "known_error": "In our tests on 61 crystals, our DFT code and VASP agreed within 0.05 eV on a centre and 1 point on a share nine times in ten, but another choice of orbitals often changes a share by 10 to 60% of itself, and typically moves a centre by 0.1 eV, or by 0.3 for an early metal's d and 0.7 for a metal's p."}, "notes": ["Our DFT code projects the states on free atoms' orbitals, made orthogonal by Löwdin's method, and our own script averages over energy, so counts and shares are approximate.", "A shell's centre is the mean energy of the middle 80% of its filled states, over all its element's atoms, and its marks are the means around their 10% and 90% points. Its count includes its share of the bonds, so a formally empty shell has one too.", "Energies are from the Fermi level, and states are counted down to −12 eV, or −17 for Sc 3d and Si 3p. A shell may have gaps between its marks, so its centre is a mean and needn't be a level. Weight in a distant band can pull a mark far out, and the centre too.", "Densities of states are of both spins, and are converged to about 5%, except beside narrow peaks and in dips. Those at the Fermi level are averaged over about 0.1 eV, so beside a steep edge they take in its tail.", "The rest of the states lies in shells that aren't named, such as most elements' outer s, or in no orbital, as between the atoms. Most metals' empty p shells aren't projected on, so their neighbours' counts and shares take in part of that weight.", "The d shell of Sc is wide enough to take in part of the neighbours' states, so its weight in the filled states and at the Fermi level can be too high.", "The remaining notes are on the crystal's structure and ground state.", "r²SCAN puts the magnetic metals Cr, Fe and Co too low in energy beside many of their compounds, so one that has been made can seem unstable, most of all where that element is among its competing phases.", "r²SCAN can give a metal moments that are too large, or that the real one lacks, and can choose the wrong order."], "caution": "The crystal's structure or ground state is in some doubt; see the notes after the results.", "values": {"filled_shells": {"Sc 3d": {"electrons_per_atom": 2.0, "centre_eV": -2.19, "lower_mark_eV": -5.1, "upper_mark_eV": -0.4}, "Co 3d": {"electrons_per_atom": 7.9, "centre_eV": -2.26, "lower_mark_eV": -3.9, "upper_mark_eV": -0.8}, "Si 3p": {"electrons_per_atom": 3.2, "centre_eV": -4.02, "lower_mark_eV": -5.9, "upper_mark_eV": -1.4}}, "states_at_the_fermi_level_per_eV_per_atom": 0.53, "mean_states_per_eV_per_atom_in_ranges_from_the_fermi_level": {"−1.5 to 0 eV": 0.98, "−0.3 to 0 eV": 0.48, "0 to 0.3 eV": 0.72, "0 to 1.5 eV": 0.99}, "shares_at_the_fermi_level_percent": {"Co 3d": 45, "Sc 3d": 33, "Si 3p": 5, "the rest": 17}, "states_at_the_fermi_level_per_eV_per_atom_of_its_element": {"Sc 3d": 0.52, "Co 3d": 0.48, "Si 3p": 0.17}}, "structure": {"cell": {"a": 4.948, "c": 11.641}, "sites": [["Sc", "6c", 0, 0, 0.3775], ["Co", "9d", 0.5, 0, 0.5], ["Si", "3a", 0, 0, 0]], "relaxed_in": "r²SCAN", "starting_structure": "a guess, made by putting other elements into a known structure and scaling its cell"}, "ground_state": {"method": "r²SCAN", "program": "our DFT code", "energy_above_hull_meV_per_atom": 37, "magnetic_order": "ferromagnetic"}, "notes_on_the_results": {"notes": ["Within 1.5 eV of the Fermi level the density of states, per eV and atom and averaged over about 0.1 eV, is highest (1.65) at −1.40 eV. Within 1.5 eV of the Fermi level it is lowest (0.41) at −0.10 eV.", "The remaining notes are on the crystal's structure and ground state.", "Another structure of this formula, one from the Materials Project in space group P6_3/mmc, lies 22 meV per atom below the crystal."]}, "run_times": {"this_property": ["Our DFT code, r²SCAN single point with density of states (6 atoms, 9×9×9 k-mesh, 16×16×16 k-mesh for the density of states, spin-polarised): 16 s on 16 vCPUs (AMD EPYC)."]}}